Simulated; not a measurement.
{"title": "HF splitting its H–F bond, from starts over TiF and O, on bare rutile TiO₂(110) (after 1 HF)", "sort": "a cation's further halogenation", "process": "chemical etching, by neutral molecules or atoms in a vacuum, with no ions, light or solvent", "equation": "*TiF + HF(g) → *TiF–F + H (on 1 O)", "notation": "A star marks an atom that is bound to the rest of the solid, a dot a dangling bond, and (g) one molecule or atom in the gas. A cation is written with every halogen that touches it, shared ones included, and without its other anions, so that isn't its valence.", "surface": "bare rutile TiO₂(110). The surface had already been through *Ti + *O + HF(g) → *Ti–F + *O–H. Each earlier step gave the lowest such product that a search found, whatever its barrier.", "molecules": ["HF, hydrogen fluoride"], "series": [{"series": "A molecule parts over two of the surface's atoms (the etchant: HF; the proton's relay: none; the earlier steps: 1 × HF on one cation; the atoms to which its halves are drawn: a cation and O)", "what_changes": "the surface and its site", "here": "bare rutile TiO₂(110); Ti and O"}, {"series": "A molecule parts over two of the surface's atoms (the etchant: HF; the proton's relay: none; the surface: bare rutile TiO₂(110); the atoms to which its halves are drawn: Ti and O; the earlier steps' gas: HF)", "what_changes": "the number of earlier steps on that atom", "here": "1"}, {"series": "A molecule parts over two of the surface's atoms (the etchant: HX; the proton's relay: none; the surface: bare rutile TiO₂(110); the earlier steps: 1 × HX on one Ti; the atoms to which its halves are drawn: Ti and O)", "what_changes": "the halogen X", "here": "F"}], "method": {"slab": "The slab was cut from the bulk crystal, with 3 trilayers, of which the lowest is held. Its back has split water, which stands in for the crystal below. For this record DFT relaxed all but the 54 held atoms of the slab's 128 (Ti₃₆H₁₃O₇₈F), in a periodic cell of 10.97 by 10.97 Å at 72° (1.15 nm²) that is 27.5 Å high.", "dft": "Plane-wave PAW DFT, with a cutoff of 570 eV (around which the plane waves fade out), a 2×2 mesh of k-points shifted from Γ by 0.5 and 0.5 of a step, Gaussian smearing of 0.01 eV and a dipole correction. Each gas is one molecule in a box, at the same cutoff. Structures were converged on r²SCAN+rVV10's own forces, to 0.03 eV/Å unless a doubt says otherwise, by our optimiser, in which a learned potential only chooses the next point. Each energy is then a single point with a search for lower electronic states, magnetic ones included. The values in HSE06-D3(BJ), rev-vdW-DF2, RPBE and ωB97M-V are such single points on r²SCAN+rVV10's structures, and not those methods' own minima or saddles. RPBE has no dispersion term, so can put a state that dispersion binds, as it does a large adsorbed molecule, far too high.", "search": "Paths were searched with the potential PET-MAD (PET-MAD-S 1.6, learned from r²SCAN without spin), with D3(BJ) added. From 6 choices of reacting atoms it relaxed 95 poses with the bonds half made, tried to climb from 16 of them to saddles, and drove the bonds from 10 other starts, and found 15 paths, repeats included. The choices were of these sorts: over two atoms that aren't bonded; over two bonded atoms. 3 of the lowest paths were then tried in DFT. The record gives one that runs downhill from the gas if there is one, and otherwise the lowest, preferring those without side reactions. Each saddle has a negative curvature in DFT, and was followed down on both sides. A lower path, or another reaction altogether, may exist. Any barrier between the gas and the path's start wasn't searched for in DFT. Beside those counts, a second search from 37 new starts, with another learned potential, offered DFT one further path.", "zero_point_terms": "They are harmonic, from the vibrations of 12 atoms at and around the reacting bonds, with all the others held.", "warnings": "The optimiser's points go through the program's interface for dynamics, which can warn of a trajectory's energy whenever the search jumps to an unrelated structure. A real change of electronic state at a given structure shows against its single point, and is then listed as a doubt."}, "known_errors": ["This sort of step hasn't been checked against measurements. Where 17 saddles from the same search were set against experiments, mostly for small molecules on silicon and metals, r²SCAN+rVV10's energy from the gas was off by 0.38 eV on average (70% of their mean size), and too low in 16.", "In a random 44 steps with a whole barrier, a harder search from another seed moved that by a mean 0.04 eV (3%), and lowered no highest saddle by over 0.05 eV, but in two it found only a barrier 0.3 or 0.5 eV (5 or 48%) higher. Of eight with a partial or stray path, it lowered one by 1.05 eV (75% of those barriers' mean). Of 11 with no barrier, it gave a saddle in one. ", "Energies are electronic ones, extrapolated to no smearing, with no zero-point, thermal or entropy terms and no spin–orbit coupling. They hold for this slab and coverage, and the slab's size wasn't varied for this case.", "A surface that earlier steps prepared may not be in its lowest form. "], "doubts": ["Some of these results are doubtful; see the notes after them."], "reacting_bonds": {"mechanism_searched": "The molecule's F goes to Ti. Its H is drawn towards O, but may end elsewhere.", "site_and_mechanism": "over two atoms that aren't bonded", "bonds_to_form": ["Ti97–F129"], "bonds_to_break": ["F129–H130"], "pairs_that_the_search_drew_together": ["O121–H130"]}, "outcome": "One saddle was found on the path.", "values": [{"quantity": "barrier", "definition": "The energy of the saddle less that of the adsorbed complex. The path itself starts 0.62 eV above the latter, and no barrier between those two was calculated.", "eV": {"r²SCAN+rVV10": 0.91, "HSE06-D3(BJ)": 0.92, "rev-vdW-DF2": 0.8, "RPBE": 0.51, "ωB97M-V": 0.94}, "agreement": "The slab's 4 methods with dispersion span 0.14 eV, or 15% of r²SCAN+rVV10's value.", "zero_point_term_to_add_eV": {"r²SCAN+rVV10": 0.0}}, {"quantity": "saddle's energy from the gas", "definition": "The energy of the saddle less that of the reactants apart. It's negative where the saddle lies below the gas's level.", "eV": {"r²SCAN+rVV10": -0.04, "HSE06-D3(BJ)": 0.11, "rev-vdW-DF2": 0.02, "RPBE": 0.29, "ωB97M-V": 0.1}, "agreement": "The slab's 4 methods with dispersion disagree on the sign, and span 0.15 eV. RPBE, without dispersion, has the opposite sign to r²SCAN+rVV10.", "zero_point_term_to_add_eV": {"r²SCAN+rVV10": 0.07}}, {"quantity": "reverse barrier", "definition": "The energy of the saddle less that of the path's end.", "eV": {"r²SCAN+rVV10": 0.37, "HSE06-D3(BJ)": 0.29, "rev-vdW-DF2": 0.35, "RPBE": 0.34, "ωB97M-V": 0.32}, "agreement": "The slab's 4 methods with dispersion span 0.08 eV, or 22% of r²SCAN+rVV10's value.", "zero_point_term_to_add_eV": {"r²SCAN+rVV10": -0.03}}, {"quantity": "adsorption energy", "definition": "The energy of the adsorbed complex less that of the reactants apart. It's negative where the gas binds, before it reacts. Only places near the reacting sites were searched.", "eV": {"HSE06-D3(BJ)": -0.81, "rev-vdW-DF2": -0.78, "RPBE": -0.22, "ωB97M-V": -0.84}, "zero_point_term_to_add_eV": {"r²SCAN+rVV10": 0.08}}, {"quantity": "reaction energy", "definition": "The energy of the path's end less that of the reactants apart. It's negative where the step releases energy. The product is the minimum in which this path ends, and may not be the lowest.", "eV": {"r²SCAN+rVV10": -0.41, "HSE06-D3(BJ)": -0.18, "rev-vdW-DF2": -0.33, "RPBE": -0.05, "ωB97M-V": -0.23}, "agreement": "The slab's 4 methods with dispersion agree on the sign, and span 0.23 eV, or 56% of r²SCAN+rVV10's value. RPBE, without dispersion, has the same sign as r²SCAN+rVV10.", "zero_point_term_to_add_eV": {"r²SCAN+rVV10": 0.11}}], "rate_constants": {"about": "log₁₀ of rates in s⁻¹ over one saddle at one site, by harmonic transition-state theory. Each takes its method's energies, and r²SCAN+rVV10's quantum vibrations of the atoms that the zero-point terms cover, with those under 50 cm⁻¹ raised to that. The spread is that of the methods with dispersion. It isn't the whole error, since tunnelling, other paths, anharmonic motion and the other atoms' entropy are left out. None is given where a barrier is too low for the theory, or from a molecule that the method binds by under 3kT. They haven't been checked against measurements, and aren't rates of growth or etching.", "tables": [{"of": "From the gas over the saddle. It's for a free site and an ideal gas at 1 Torr, and holds while adsorbed molecules mostly desorb again. None is given where they would mostly fill the site.", "rates": [{"celsius": 250, "log10_per_second": {"r²SCAN+rVV10": 2.5, "HSE06-D3(BJ)": 1.1, "rev-vdW-DF2": 1.9, "RPBE": -0.6, "ωB97M-V": 1.2}, "spread_in_decades": 1.4}, {"celsius": 600, "log10_per_second": {"r²SCAN+rVV10": 2.6, "HSE06-D3(BJ)": 1.7, "rev-vdW-DF2": 2.2, "RPBE": 0.7, "ωB97M-V": 1.8}, "spread_in_decades": 0.9}]}, {"of": "From the adsorbed complex over the saddle. The molecule can desorb instead, so this doesn't rank gases by how readily they react.", "rates": [{"celsius": 25, "log10_per_second": {"r²SCAN+rVV10": -2.4, "HSE06-D3(BJ)": -2.5, "rev-vdW-DF2": -0.5, "RPBE": 4.4, "ωB97M-V": -2.8}, "spread_in_decades": 2.3}, {"celsius": 250, "log10_per_second": {"r²SCAN+rVV10": 4.4, "HSE06-D3(BJ)": 4.3, "rev-vdW-DF2": 5.4, "RPBE": 8.2, "ωB97M-V": 4.1}, "spread_in_decades": 1.3}, {"celsius": 600, "log10_per_second": {"r²SCAN+rVV10": 8.0, "HSE06-D3(BJ)": 7.9, "rev-vdW-DF2": 8.6, "RPBE": null, "ωB97M-V": 7.8}, "spread_in_decades": 0.8}]}, {"of": "Backwards from the path's end over the saddle.", "rates": [{"celsius": 25, "log10_per_second": {"r²SCAN+rVV10": 7.3, "HSE06-D3(BJ)": 8.7, "rev-vdW-DF2": 7.7, "RPBE": 7.9, "ωB97M-V": 8.2}, "spread_in_decades": 1.4}, {"celsius": 250, "log10_per_second": {"r²SCAN+rVV10": 9.9, "HSE06-D3(BJ)": 10.7, "rev-vdW-DF2": 10.2, "RPBE": 10.3, "ωB97M-V": 10.4}, "spread_in_decades": 0.8}, {"celsius": 600, "log10_per_second": {"r²SCAN+rVV10": 11.4, "HSE06-D3(BJ)": 11.8, "rev-vdW-DF2": 11.5, "RPBE": 11.6, "ωB97M-V": 11.7}, "spread_in_decades": 0.4}]}]}, "notes": ["A separate search over sites and conformers found no product of this equation alone that lies more than 0.05 eV below this path's."], "states": {"about": "All of these are r²SCAN+rVV10's, unless a key names another method. An atom's number is its place in the cell, and a bonded neighbour is any atom within about 1.3 times the sum of the covalent radii, which at a saddle can be a mere contact. Energies count from the surface before the step, with any arriving gas far away. An imaginary wavenumber is from DFT's curvature along a direction that the optimiser's model gave, so its size is a lower limit. Stiff vibrations are the harmonic ones above 1300 cm⁻¹, of the atoms around the reacting bonds alone. A slab's gap and edges are those of the whole thin slab at its k-points, surface states and underside included, so they aren't the material's own. Those points omit Γ, so they can overstate even the slab's gap, and serve only to compare states. Where a molecule has no bound empty level, its LUMO is a state of its box. The dipole is the whole cell's, and is positive where its positive end is on top.", "in_order": [{"state": "the surface before the step", "is": "a minimum", "bonded_neighbours_Å": {"Ti97": "F127 1.78, O109 1.95, O114 1.95, O118 1.97, O117 1.97, O85 2.19", "O121": "Ti108 1.81, Ti103 1.81"}, "bader_charges_e": {"Ti97": 2.4, "O121": -1.03}, "gap_eV": {"r²SCAN+rVV10": 2.42, "HSE06-D3(BJ)": 3.57}, "band_edges_from_the_vacuum_eV": {"r²SCAN+rVV10": {"highest_filled": -7.57, "lowest_empty": -5.15}, "HSE06-D3(BJ)": {"highest_filled": -8.32, "lowest_empty": -4.75}}, "dipole_e_Å": -0.5}, {"state": "the arriving gas", "is": "a molecule of HF", "lengths_Å": {"F129–H130": 0.92}, "stiff_vibrations_per_cm": [4095], "bonded_neighbours_Å": {"F129": "H130 0.92", "H130": "F129 0.92"}, "bader_charges_e": {"F129": -0.72, "H130": 0.72}, "homo_lumo_gap_eV": {"r²SCAN+rVV10": 9.73, "HSE06-D3(BJ)": 10.74}}, {"state": "the adsorbed complex", "is": "a minimum off the path, the lowest that was found with the gas whole, which may lie at another site", "lengths_Å": {"F129–H130": 1.0, "F129–Ti98": 2.14, "H130–F127": 1.39}, "stiff_vibrations_per_cm": [2535], "bonded_neighbours_Å": {"Ti98": "O86 1.87, O109 1.93, O118 1.93, O110 1.95, O119 1.96, F129 2.14", "F127": "Ti97 1.93", "F129": "H130 1.00, Ti98 2.14", "H130": "F129 1.00"}, "bader_charges_e": {"Ti98": 2.38, "F127": -0.72, "F129": -0.76, "H130": 0.75, "sum over the atoms from the gas": -0.01}, "gap_eV": {"r²SCAN+rVV10": 2.41, "HSE06-D3(BJ)": 3.56}, "dipole_e_Å": -0.51, "other_bonds_since_the_reactants": "Ti98–F129 formed"}, {"state": "the path's start", "is": "a minimum", "energy_eV": -0.32, "lengths_Å": {"Ti97–F129": 4.27, "F129–H130": 0.94, "O121–H130": 1.71}}, {"state": "the saddle", "is": "a saddle", "energy_eV": -0.04, "lengths_Å": {"Ti97–F129": 2.67, "F129–H130": 0.97, "O121–H130": 1.48}, "angles_deg": {"H130–F129–Ti97": 98}, "imaginary_wavenumber_per_cm": 120, "stiff_vibrations_per_cm": [3103], "bonded_neighbours_Å": {"Ti97": "F127 1.79, O114 1.95, O109 1.95, O117 1.98, O118 1.98", "O121": "Ti103 1.85, Ti108 1.85", "F129": "H130 0.97", "H130": "F129 0.97"}, "bader_charges_e": {"Ti97": 2.39, "O121": -1.11, "F129": -0.77, "H130": 0.73, "sum over the atoms from the gas": -0.04}, "gap_eV": {"r²SCAN+rVV10": 2.42, "HSE06-D3(BJ)": 3.58}, "dipole_e_Å": -0.65}, {"state": "the path's end", "is": "a minimum", "energy_eV": -0.41, "lengths_Å": {"Ti97–F129": 1.85, "F129–H130": 1.51, "O121–H130": 1.0}, "stiff_vibrations_per_cm": [3127], "bonded_neighbours_Å": {"Ti97": "F127 1.85, F129 1.85, O109 2.03, O114 2.03, O118 2.03, O117 2.03", "O121": "H130 1.00, Ti108 1.97, Ti103 1.97", "F129": "Ti97 1.85", "H130": "O121 1.00"}, "bader_charges_e": {"Ti97": 2.41, "O121": -1.24, "F129": -0.66, "H130": 0.67, "sum over the atoms from the gas": 0.01}, "gap_eV": {"r²SCAN+rVV10": 2.42, "HSE06-D3(BJ)": 3.58}, "dipole_e_Å": -0.62, "other_bonds_since_the_reactants": "O85–Ti97 parted"}]}, "structures": {"about": "Positions in Å of the reacting groups and the atoms that hold them, with the vacuum along +z. The minima and saddles are r²SCAN+rVV10's. The slab is periodic in its plane, so two bonded atoms may be printed a cell apart.", "the path's start": "O85 3.33 10.45 12.85; Ti97 3.34 10.43 15.05; Ti103 2.60 13.94 14.99; Ti108 0.22 12.19 14.99; O109 3.82 12.32 14.93; O114 1.39 10.55 14.93; O117 2.84 8.54 14.86; O118 5.30 10.34 14.86; O121 1.43 13.04 16.08; F127 3.44 10.30 16.81; F129 1.94 12.37 18.59; H130 1.75 12.62 17.71", "the saddle": "O85 3.32 10.47 12.83; Ti97 3.36 10.40 15.39; Ti103 2.61 13.95 14.97; Ti108 0.21 12.19 14.97; O109 3.82 12.27 15.09; O114 1.44 10.54 15.09; O117 2.88 8.55 14.90; O118 5.28 10.30 14.90; O121 1.36 13.13 16.06; F127 3.83 9.77 17.00; F129 2.47 11.62 17.59; H130 1.96 12.32 17.16", "the path's end": "O85 3.33 10.46 12.78; Ti97 3.33 10.45 15.72; Ti103 2.67 13.98 14.91; Ti108 0.16 12.14 14.91; O109 3.80 12.31 15.07; O114 1.42 10.56 15.07; O117 2.86 8.59 15.07; O118 5.25 10.33 15.07; O121 1.35 13.15 16.11; F127 4.01 9.52 17.18; F129 2.65 11.37 17.18; H130 1.80 12.54 16.76"}, "notes_on_the_results": {"doubts": ["Binding on this face swings with the number of layers. On the bare slab, split water is bound about 0.1 eV (8%) more strongly than the mean for six and seven layers, and NH₃ within 2% of it. The slab's highest filled level lies in its lower half, about 0.3 eV inside the upper half's gap.", "The path's start lies 0.62 eV above the adsorbed complex. No path up to it was converged, so a higher saddle may lie there."]}, "run_times": ["search for the lowest product with the learned potential PET-MAD and D3(BJ), 2 runs (128 to 130 atoms): 435 to 523 s each on 16 vCPUs (AMD EPYC, Intel Xeon).", "r²SCAN+rVV10 relaxation, with the learned potential PET-MAD choosing the steps, 6 runs (126 to 130 atoms): 64 to 290 s each on 16 vCPUs (AMD EPYC, Intel Xeon).", "r²SCAN+rVV10 single point, with a search for lower electronic states, 9 runs (126 to 130 atoms): 154 to 541 s each on 16 vCPUs (AMD EPYC, Intel Xeon).", "r²SCAN+rVV10 relaxation of a molecule in the DFT code, with the learned potential PET-MAD choosing the steps (2 atoms): 11 s on 8 vCPUs (AMD EPYC).", "r²SCAN+rVV10 single point of a molecule in the DFT code, with a search for lower electronic states (2 atoms): 17 s on 8 vCPUs (AMD EPYC).", "relaxations with the learned potential PET-MAD and D3(BJ) (128 atoms): 240 s on 8 vCPUs (Intel Xeon).", "search for the step's paths with the learned potential PET-MAD and D3(BJ) (130 atoms): 3,331 s on 16 vCPUs (AMD EPYC).", "starts for a second search with the learned potential PET-MAD and D3(BJ) (130 atoms): 439 s on 8 vCPUs (AMD EPYC).", "searches for saddles and their ends with a learned potential, and not DFT (130 atoms): 68 s on one shared H100.", "single points on a second search's paths with the learned potential PET-MAD and D3(BJ) (130 atoms): 78 s on 4 vCPUs (AMD EPYC).", "r²SCAN+rVV10 search for saddles and their ends in the DFT code, with the learned potential PET-MAD choosing the steps (130 atoms): 1,588 s on 16 vCPUs (Intel Xeon).", "rev-vdW-DF2 single point of a molecule in the DFT code, with a search for lower electronic states (2 atoms): 9 s on 8 vCPUs (AMD EPYC).", "RPBE single point of a molecule in the DFT code, with a search for lower electronic states (2 atoms): 6 s on 8 vCPUs (AMD EPYC).", "HSE06-D3(BJ) single point of a molecule in the DFT code, with a search for lower electronic states (2 atoms): 12 s on 8 vCPUs (AMD EPYC).", "ωB97M-V single point of a molecule in the DFT code, with a search for lower electronic states (2 atoms): 30 s on 8 vCPUs (AMD EPYC).", "rev-vdW-DF2 single point, with a search for lower electronic states (128 atoms): 894 s on 16 vCPUs (Intel Xeon).", "RPBE single point, with a search for lower electronic states (128 atoms): 124 s on 16 vCPUs (AMD EPYC).", "HSE06-D3(BJ) single point, with a search for lower electronic states (128 atoms): 1,350 s on 16 vCPUs (AMD EPYC).", "a run of the DFT code that needed more memory, 2 runs (128 to 130 atoms): 1,184 to 2,748 s each on 16 vCPUs (AMD EPYC, Intel Xeon).", "ωB97M-V single point, with a search for lower electronic states (128 atoms): 3,603 s on 32 vCPUs (Intel Xeon).", "rev-vdW-DF2 single points on 3 structures in the DFT code, with a search for lower electronic states (130 atoms): 680 s on 16 vCPUs (Intel Xeon).", "RPBE single points on 3 structures in the DFT code, with a search for lower electronic states (130 atoms): 933 s on 16 vCPUs (Intel Xeon).", "HSE06-D3(BJ) single points on 3 structures in the DFT code, with a search for lower electronic states (130 atoms): 14,531 s on 16 vCPUs (Intel Xeon).", "ωB97M-V single points on 3 structures in the DFT code, with a search for lower electronic states (130 atoms): 15,058 s on 32 vCPUs (Intel Xeon).", "r²SCAN+rVV10 force constants by finite differences in the DFT code, 4 runs (128 to 130 atoms): 1,139 to 2,481 s each on 16 vCPUs (AMD EPYC, Intel Xeon).", "r²SCAN+rVV10 force constants by finite differences in the DFT code (2 atoms): 25 s on 8 vCPUs (AMD EPYC)."]}